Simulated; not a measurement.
{"formula": "La2ScSn", "space_group": "P4/mmm", "property": "orbital make-up of the electronic states", "method": {"name": "r²SCAN, with Löwdin's projections of the states", "program": "our DFT code", "known_error": "In our tests on 61 crystals, our DFT code and VASP agreed within 0.05 eV on a centre and 1 point on a share nine times in ten, but another choice of orbitals often changes a share by 10 to 60% of itself, and typically moves a centre by 0.1 eV, or by 0.3 for an early metal's d and 0.7 for a metal's p."}, "notes": ["Our DFT code projects the states on free atoms' orbitals, made orthogonal by Löwdin's method, and our own script averages over energy, so counts and shares are approximate.", "A shell's centre is the mean energy of the middle 80% of its filled states, over all its element's atoms, and its marks are the means around their 10% and 90% points. Its count includes its share of the bonds, so a formally empty shell has one too.", "Energies are from the Fermi level, and states are counted down to −12 eV, or −17 for La 5d, Sc 3d, Sn 5s and Sn 5p. A shell may have gaps between its marks, so its centre is a mean and needn't be a level. Weight in a distant band can pull a mark far out, and the centre too.", "Densities of states are of both spins, and are converged to about 5%, except beside narrow peaks and in dips. Those at the Fermi level are averaged over about 0.1 eV, so beside a steep edge they take in its tail.", "The rest of the states lies in shells that aren't named, such as most elements' outer s, or in no orbital, as between the atoms. Most metals' empty p shells aren't projected on, so their neighbours' counts and shares take in part of that weight.", "The d shells of La and Sc are wide enough to take in part of the neighbours' states, so their weight in the filled states and at the Fermi level can be too high.", "The f shell of La is empty in the free atom, so its count is mixed in from other states, and its weight in the filled states and at the Fermi level depends much on the projection.", "These states are calculated without spin–orbit coupling, which would split Sn 5p."], "caution": "The crystal's structure or ground state is in some doubt; see the notes after the results.", "values": {"filled_shells": {"La 5d": {"electrons_per_atom": 2.5, "centre_eV": -1.4, "lower_mark_eV": -4.2, "upper_mark_eV": -0.2}, "La 4f": {"electrons_per_atom": 0.2, "centre_eV": -0.88, "lower_mark_eV": -2.4, "upper_mark_eV": -0.1}, "Sc 3d": {"electrons_per_atom": 1.6, "centre_eV": -0.89, "lower_mark_eV": -2.9, "upper_mark_eV": -0.1}, "Sn 5s": {"electrons_per_atom": 1.4, "centre_eV": -7.24, "lower_mark_eV": -7.6, "upper_mark_eV": -6.5}, "Sn 5p": {"electrons_per_atom": 3.0, "centre_eV": -2.01, "lower_mark_eV": -3.1, "upper_mark_eV": -1.0}}, "states_at_the_fermi_level_per_eV_per_atom": 1.22, "mean_states_per_eV_per_atom_in_ranges_from_the_fermi_level": {"−1.5 to 0 eV": 0.88, "−0.3 to 0 eV": 1.09, "0 to 0.3 eV": 1.03, "0 to 1.5 eV": 1.26}, "shares_at_the_fermi_level_percent": {"La 5d": 46, "Sc 3d": 32, "Sn 5p": 7, "La 4f": 7, "the rest": 8}, "states_at_the_fermi_level_per_eV_per_atom_of_its_element": {"La 5d": 1.13, "La 4f": 0.17, "Sc 3d": 1.56, "Sn 5s": 0.016, "Sn 5p": 0.36}}, "structure": {"cell": {"a": 4.823, "c": 5.022}, "sites": [["La", "2e", 0, 0.5, 0.5], ["Sc", "1a", 0, 0, 0], ["Sn", "1c", 0.5, 0.5, 0]], "relaxed_in": "r²SCAN", "starting_structure": "a calculated one from the Alexandria database"}, "ground_state": {"method": "r²SCAN", "program": "our DFT code", "energy_above_hull_meV_per_atom": 113, "magnetic_order": "antiferromagnetic", "kind_of_order_is_decided_in_this_method": false}, "notes_on_the_results": {"notes": ["Within 1.5 eV of the Fermi level the density of states, per eV and atom and averaged over about 0.1 eV, is highest (1.75) at +1.25 eV. Within 1.5 eV of the Fermi level it is lowest (0.48) at −0.80 eV.", "The remaining notes are on the crystal's structure and ground state.", "The magnetic order is undecided, since the lowest states are too close to rank with confidence. DFT often gives a metal weak moments that the real one lacks, so this one's may not be real."]}, "run_times": {"this_property": ["Our DFT code, r²SCAN single point with density of states, 2 runs (8 atoms, 256 k-points, 1,372-point k-mesh for the density of states, spin-polarised): 40 to 56 s each on 16 vCPUs (AMD EPYC)."]}}